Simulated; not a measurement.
{"formula": "Y3Ga5O12", "space_group": "Ia-3d", "property": "point defect", "of": {"defect": "Sm on Y's site"}, "method": {"name": "HSE06 supercell at one k-point, with the atoms held where r²SCAN left them after a search in PBEsol, and corrected for its size, with the 4f electrons of Sm held in the core, as many as Sm³⁺ has", "program": "VASP 6.6.1, with our DFT code for the band gap and the permittivities, and pydefect 0.10.1 for the correction", "known_error": "This sort of defect wasn't checked systematically, but donors' levels deeper than 0.1 eV were 0.3 eV from measured ones on average, and anion vacancies' 0.5 eV; any level at which the 4f shell of Sm gains or loses an electron is missing, and so is any charge that needs one."}, "notes": ["An electron that might trap itself beside it wasn't sought.", "The remaining notes are on the crystal's structure and ground state.", "The gap in r²SCAN is typically 20 to 30% too narrow, by our tests."], "caution": "Some of these results are doubtful; see the notes after them.", "structure": {"cell": {"a": 12.282}, "sites": [["Y", "24c", 0.125, 0, 0.25], ["Ga", "16a", 0, 0, 0], ["Ga", "24d", 0.375, 0, 0.25], ["O", "96h", 0.0276, 0.0552, 0.6499]], "relaxed_in": "r²SCAN", "starting_structure": "a measured one from the Crystallography Open Database"}, "values": {"stable_charges": null, "transition_levels": null}, "ground_state": {"method": "r²SCAN", "program": "our DFT code", "energy_above_hull_meV_per_atom": 0, "magnetic_order": "none"}, "notes_on_the_results": {"notes": ["Charges from +2 to −2 were calculated, in a supercell of 80 atoms whose images lie 10.6 Å apart. There, at one mean-value k-point, away from Γ, VASP relaxed 14 defect structures with PBEsol, and then, with r²SCAN, the best at each charge that the defect held. A relaxation stops, often at its first step in the second functional, once it is predicted to gain under 4 meV more in the first or 8 meV in the second, and that gain is counted. One that runs out of steps may have up to 50 meV left. The size correction (after Kumagai and Oba) uses a static permittivity of 12.5.", "VASP then ran HSE06 on two of the defect's structures and on the perfect cell, with the atoms held. Those are the states that were stable in r²SCAN or might become so, and the hybrid hasn't tested any other charge. The valence-band top is the perfect cell's highest level, moved by r²SCAN's step from its k-point to the true top, and the gap of 5.3 eV is HSE06's by our DFT code.", "Its levels in HSE06 aren't settled, since the study in r²SCAN, with self-interaction taken out, traps a hole on it, and the hybrid binds it less than that study does, and by under 0.6 eV if at all, on a structure from that study.", "Counting from the valence-band top, the study from r²SCAN's energies, in the same gap, has (+1/0) at 0.65 eV. That study's energy at a charge of +1 isn't plain r²SCAN's, whose self-interaction tends to spread a carrier. The trapped hole's energy is taken from its orbital, as calculated in the same structure without that carrier. Not all of that study's levels are settled.", "These further numbers aren't settled. By HSE06's own states, at +1 and 0, (+1/0) lies 0.22 eV above the valence-band top."]}, "run_times": {"this_property": ["Our DFT code, r²SCAN single point (80 atoms, 3×3×3 k-mesh): 10 s on 16 vCPUs (AMD EPYC).", "Our DFT code, HSE06 single point (80 atoms, 2×2×2 k-mesh): 2.6 min on 32 vCPUs (AMD EPYC).", "Our DFT code, r²SCAN single point with band energies (80 atoms, 3×3×3 k-mesh, bands at 4 k-points): 16 s on 16 vCPUs (AMD EPYC).", "Our DFT code, r²SCAN DFPT Γ-point phonons, permittivity and Born charges with their ground state (80 atoms, 3×3×3 k-mesh, further k-points of its own for the field's response): 7.0 min on 16 vCPUs (AMD EPYC).", "pydefect, finite-size charge corrections, 20 runs: 2 to 3 s each on 4 vCPUs, summing to 43 s.", "Its runs, timed or not, include those on the perfect crystal, and the semilocal search for the defect's structures."]}}